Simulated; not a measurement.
{"formula": "TiNb2Ir", "space_group": "P4_2/mmc", "property": "orbital make-up of the electronic states", "method": {"name": "r²SCAN, with Löwdin's projections of the states", "program": "our DFT code", "known_error": "In our tests on 61 crystals, our DFT code and VASP agreed within 0.05 eV on a centre and 1 point on a share nine times in ten, but another choice of orbitals often changes a share by 10 to 60% of itself, and typically moves a centre by 0.1 eV, or by 0.3 for an early metal's d and 0.7 for a metal's p."}, "notes": ["Our DFT code projects the states on free atoms' orbitals, made orthogonal by Löwdin's method, and our own script averages over energy, so counts and shares are approximate.", "A shell's centre is the mean energy of the middle 80% of its filled states, over all its element's atoms, and its marks are the means around their 10% and 90% points. Its count includes its share of the bonds, so a formally empty shell has one too.", "Energies are from the Fermi level, and states are counted down to −12 eV, or −17 for Ti 3d and Nb 4d. A shell may have gaps between its marks, so its centre is a mean and needn't be a level. Weight in a distant band can pull a mark far out, and the centre too.", "Densities of states are of both spins, and are converged to about 5%, except beside narrow peaks and in dips. Those at the Fermi level are averaged over about 0.1 eV, so beside a steep edge they take in its tail.", "The rest of the states lies in shells that aren't named, such as most elements' outer s, or in no orbital, as between the atoms. Most metals' empty p shells aren't projected on, so their neighbours' counts and shares take in part of that weight.", "These states are calculated without spin–orbit coupling, which would split Ir 5d."], "caution": "The crystal's structure or ground state is in some doubt; see the notes after the results.", "values": {"filled_shells": {"Ti 3d": {"electrons_per_atom": 2.8, "centre_eV": -1.62, "lower_mark_eV": -4.0, "upper_mark_eV": -0.4}, "Nb 4d": {"electrons_per_atom": 4.3, "centre_eV": -2.29, "lower_mark_eV": -4.6, "upper_mark_eV": -0.6}, "Ir 5d": {"electrons_per_atom": 7.8, "centre_eV": -3.38, "lower_mark_eV": -4.4, "upper_mark_eV": -1.6}}, "states_at_the_fermi_level_per_eV_per_atom": 0.55, "mean_states_per_eV_per_atom_in_ranges_from_the_fermi_level": {"−1.5 to 0 eV": 1.08, "−0.3 to 0 eV": 0.64, "0 to 0.3 eV": 0.5, "0 to 1.5 eV": 0.94}, "shares_at_the_fermi_level_percent": {"Nb 4d": 47, "Ti 3d": 26, "Ir 5d": 13, "the rest": 15}, "states_at_the_fermi_level_per_eV_per_atom_of_its_element": {"Ti 3d": 0.57, "Nb 4d": 0.51, "Ir 5d": 0.28}}, "structure": {"cell": {"a": 5.091, "c": 5.129}, "sites": [["Ti", "2e", 0, 0, 0.25], ["Nb", "4k", 0.2495, 0.5, 0.5], ["Ir", "2c", 0, 0.5, 0]], "relaxed_in": "r²SCAN", "starting_structure": "a calculated one from the Open Quantum Materials Database"}, "ground_state": {"method": "r²SCAN", "program": "our DFT code", "energy_above_hull_meV_per_atom": 0, "magnetic_order": "antiferromagnetic", "kind_of_order_is_decided_in_this_method": false}, "notes_on_the_results": {"notes": ["Within 1.5 eV of the Fermi level the density of states, per eV and atom and averaged over about 0.1 eV, is highest (1.39) at −1.30 eV. It stays above half of that from −2.08 to −0.33 eV, which reaches beyond those 1.5 eV. Within 1.5 eV of the Fermi level it is lowest (0.48) at +0.15 eV.", "The remaining notes are on the crystal's structure and ground state.", "The magnetic order is undecided, since the lowest states are too close to rank with confidence. DFT often gives a metal weak moments that the real one lacks, so this one's may not be real."]}, "run_times": {"this_property": ["Our DFT code, r²SCAN single point with density of states (16 atoms, 175 k-points, 1,053-point k-mesh for the density of states, spin-polarised): 35 s on 16 vCPUs (AMD EPYC)."]}}